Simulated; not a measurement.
{"formula": "Yb2TcH6", "space_group": "Fm-3m", "property": "magnetic ground state among collinear orders", "method": {"name": "r²SCAN", "program": "dft", "known_error": "On compounds of Ce, Yb and the actinides in our tests, it told rightly whether a magnet has a net moment or is an antiferromagnet in 29 of 41, and gave moments to 30 of 43 that have no magnetic order. Its competing phases and elements may have used any of our builds. Put on one zero, their energies agreed within 0.13 meV per atom in nine of ten, but about one magnetic run in fifty ended in another state."}, "notes": ["The moments are spins alone, and a site's is that within a sphere whose radius is about 0.4 of its atom's shortest bond.", "The values with spin–orbit coupling rest on a further run, with no atom moved and the spins started along c. All the others leave it out.", "r²SCAN binds trivalent Yb too weakly, by about 0.6 eV for each Yb atom beyond its usual error, and divalent YbCl₂ by 0.4, in our tests against measurement. It also puts Yb's filled 4f levels too high, which narrows the gap of a compound of divalent Yb or closes it.", "r²SCAN can give a metal moments that are too large, or that the real one lacks, and can choose the wrong order."], "caution": "Some of these results are doubtful; see the notes after them.", "structure": {"cell": {"a": 7.088}, "sites": [["Yb", "8c", 0.25, 0.25, 0.25], ["Tc", "4a", 0, 0, 0], ["H", "24e", 0.2485, 0, 0]], "relaxed_in": "r²SCAN", "starting_structure": "a guess, made by putting other elements into another crystal's structure, and relaxing or resizing it with learned potentials"}, "values": {"magnetic_order": "antiferromagnetic", "kind_of_order_is_decided_in_this_method": true, "net_moment_μB_per_formula_unit": 0.0, "site_moments_μB": {"Yb": [0.49, -0.49]}, "with_spin_orbit": {"sizes_of_spin_moments_μB": {"Yb": 0.37}}, "without_it_on_the_same_k_points": {"sizes_of_spin_moments_μB": {"Yb": 0.49}}, "list_of_orders": [{"order": "the ground state's order (spins opposed in half of the Yb–Yb pairs at 3.54 Å and 2/3 at 5.01 Å)", "energy_meV_per_magnetic_atom": -4.4}, {"order": "spins opposed in 2/3 of the Yb–Yb pairs at 3.54 Å and 2/3 at 5.01 Å", "energy_meV_per_magnetic_atom": -4.3}, {"order": "parallel spins", "energy_meV_per_magnetic_atom": 0}, {"order": "spins opposed in half of the Yb–Yb pairs at 3.54 Å and half at 5.01 Å", "energy_meV_per_magnetic_atom": 4.2}, {"order": "spins opposed in all of the Yb–Yb pairs at 3.54 Å and none at 5.01 Å", "energy_meV_per_magnetic_atom": 74}]}, "ground_state": {"method": "r²SCAN", "program": "dft", "energy_above_hull_meV_per_atom": 0}, "notes_on_the_results": {"notes": ["By their coarse meshes of k-points, the list's energies can be several meV off.", "Spins are opposed in half of the Yb–Yb pairs at 3.54 Å and in 2/3 at 5.01 Å. The spins form (210) layers 1.6 Å apart, two up and two down.", "This is the lowest state found from eight collinear starts. The list's distances and energies, per Yb, are from rougher runs with fewer k-points, on the structure relaxed from parallel spins. With the full k-points, and relaxed only where that promised a gain, this state lies 4.5 meV per Yb below parallel spins. Relaxing this order promised next to no gain, so its structure is the one to which the parallel start relaxed. The list leaves out further states, from +57 up."]}}